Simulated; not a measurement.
{"formula": "Sr3Fe2O8", "space_group": "R-3m", "property": "band gap", "method": {"name": "HSE06, without phonons or spin–orbit coupling", "program": "dft", "known_error": "In our tests on 44 magnetic insulators of 3d metals, HSE06 missed the measured gap, mostly an edge of absorption, by 0.7 eV on average, and was usually too wide."}, "notes": ["HSE06 can hold up moments and open a false gap in a compound that is really a metal, as many with one d electron or a mixed valence are.", "Coordinates of k are in the reciprocal axes of the conventional cell.", "The remaining notes are on the crystal's structure and ground state.", "r²SCAN+U can choose the wrong magnetic order, or give one to a crystal that really has none."], "values": {"band_gap_eV": 1.71, "gap_type": "indirect", "valence_top_at": "Γ", "conduction_bottom_at": "zone-boundary point k = (0, 0.5, 1)", "least_direct_gap_eV": 1.81, "least_direct_gap_at": "zone-boundary point k = (0.5, 0, 0.5)", "sizes_of_the_largest_moments_within_atomic_spheres_μB": {"Fe": 2.35, "O": 0.2}}, "structure": {"cell": {"a": 5.415, "c": 20.92}, "sites": [["Sr", "3a", 0, 0, 0], ["Sr", "6c", 0, 0, 0.2052], ["Fe", "6c", 0, 0, 0.4034], ["O", "6c", 0, 0, 0.3203], ["O", "18h", 0.1668, 0.8332, 0.1025]], "relaxed_in": "r²SCAN+U (U = 2.5 eV on Fe)", "starting_structure": "a calculated one from the Alexandria database"}, "ground_state": {"method": "r²SCAN+U", "program": "dft", "energy_above_hull_meV_per_atom": 156, "band_gap_eV": 0.39, "magnetic_order": "antiferromagnetic"}, "run_times": {"this_property": ["HSE06 single point with band energies (13 atoms, 49 k-points, bands at 4 k-points, spin-polarised): 44 s on 16 vCPUs (AMD EPYC)."]}}